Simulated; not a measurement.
{"formula": "Ca3Sn2O7", "space_group": "Cmcm", "property": "large polarons", "method": {"name": "r²SCAN, by Fröhlich's model and Feynman's solution of it, from the band masses, the Born charges and the vibrations at Γ", "program": "dft", "known_error": "In our tests on six simple semiconductors and halides, the electrons' coupling lay within 20% of the value that follows from measurements in five (listed by Devreese, arXiv:cond-mat/0004497) and was half of it in CuCl (whose measured phonon we took from memory), and holes, edges of d or f bands and compounds of Pb, Bi or Po weren't tested."}, "notes": ["The values leave out spin–orbit coupling.", "The remaining notes are on the crystal's structure and ground state.", "The gap in r²SCAN is typically 20 to 30% too narrow, by our tests."], "caution": "Some of these results are doubtful; see the notes after them.", "structure": {"cell": {"a": 19.688, "b": 5.682, "c": 5.629}, "sites": [["Ca", "4c", 0, 0.2271, 0.25], ["Ca", "8g", 0.1911, 0.2401, 0.25], ["Sn", "8g", 0.1005, 0.7465, 0.25], ["O", "4c", 0, 0.6396, 0.25], ["O", "8e", 0.0765, 0, 0], ["O", "8e", 0.3753, 0, 0], ["O", "8g", 0.2002, 0.8415, 0.25]], "relaxed_in": "r²SCAN", "starting_structure": "a guess, made by putting other elements into another crystal's structure, and relaxing or resizing it with learned potentials"}, "values": {"electron_frohlich_coupling": null, "electron_polaron_binding_meV": null, "electron_polaron_mass_m_e": null, "hole_frohlich_coupling": null, "hole_polaron_binding_meV": null, "hole_polaron_mass_m_e": null, "mean_longitudinal_polar_phonon_meV": null}, "ground_state": {"method": "r²SCAN", "program": "dft", "energy_above_hull_meV_per_atom": 58, "magnetic_order": "none"}, "notes_on_the_results": {"notes": ["A vibration at Γ is imaginary, at 139i cm⁻¹, so the crystal would distort. That vibration's kinetic energy is 60% O and 40% Ca. The model can't be solved with that vibration. ε∞, which doesn't depend on the vibrations, is 3.73.", "The remaining notes are on the crystal's structure and ground state.", "Another structure of this formula, one from the Materials Project in space group Cmc2_1, lies 33 meV per atom below the crystal."]}, "run_times": {"this_property": ["r²SCAN DFPT Γ-point phonons, permittivity and Born charges with their ground state (24 atoms, 32 k-points, further k-points of its own for the field's response): 37 s on 16 vCPUs (AMD EPYC).", "r²SCAN single point with band energies (24 atoms, 32 k-points, bands at 56 k-points): 11 s on 16 vCPUs (AMD EPYC).", "r²SCAN single point with band energies, 2 runs (24 atoms, 32 k-points, bands at 10 k-points): 25 to 32 s each on 4 vCPUs (Intel Xeon).", "Together these used 17 vCPU-minutes."]}}